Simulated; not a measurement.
{"formula": "CuMnBr5", "space_group": "C2/c", "property": "plasma frequency and Fermi velocity", "method": {"name": "r²SCAN+U+rVV10 (U = 3 eV on Cu and 1.7 eV on Mn)", "program": "The DFT code and BoltzTraP2 26.3.1", "known_error": "In our tests on 28 metals, its plasma frequencies missed the measured ones by 13% in the median and were mostly too high, most of all in the magnets Fe and FeSn, at 1.7 and 2.6 times the measured."}, "notes": ["BoltzTraP2 interpolated the bands from 462 irreducible k-points. The sums over the Fermi surface are at 300 K, without spin–orbit coupling. The plasma frequency is Drude's, unscreened. All electrons are taken to have one mean free path λ, which isn't calculated. Correlations that make electrons heavier are left out.", "These figures depend on the U, and this method can leave a real Mott insulator metallic.", "These are the figures of the magnetic order that is given, and can change much with that order.", "The remaining notes are on the crystal's structure and ground state.", "r²SCAN+U+rVV10 can choose the wrong magnetic order, or give one to a crystal that really has none."], "caution": "The crystal's structure or ground state is in some doubt; see the notes after the results.", "structure": {"cell": {"a": 6.988, "b": 12.179, "c": 9.424, "beta": 110.04}, "sites": [["Cu", "4e", 0, 0.2281, 0.25], ["Mn", "4c", 0.25, 0.25, 0], ["Br", "4e", 0, 0.8389, 0.25], ["Br", "8f", 0.0376, 0.3587, 0.4461], ["Br", "8f", 0.1716, 0.0958, 0.1443]], "relaxed_in": "r²SCAN+U+rVV10 (U = 3 eV on Cu and 1.7 eV on Mn)", "starting_structure": "a calculated one from the Alexandria database"}, "values": {"plasma_frequency_eV": 0.6, "rms_fermi_velocity_1e5_m_per_s": 1.08, "resistivity_times_mean_free_path_1e-16_ohm_m2": 162, "lowest_plasma_frequency_eV": 0.49, "highest_plasma_frequency_eV": 0.65, "resistivity_times_mean_free_path_along_best_axis_1e-16_ohm_m2": 130, "resistivity_times_mean_free_path_along_worst_axis_1e-16_ohm_m2": 243, "spin_polarisation_of_current_percent": 100}, "ground_state": {"method": "r²SCAN+U+rVV10", "program": "dft", "energy_above_hull_meV_per_atom": 90, "magnetic_order": "ferrimagnetic"}, "notes_on_the_results": {"notes": ["The plasma frequency is 0.49 eV at 5° from a and 0.65 across that direction, with a root mean square of 0.60.", "The resistivity times λ is 130 × 10⁻¹⁶ Ω m² along b, 149 at 7° from c and 243 at 7° from the normal to the bc plane, with a harmonic mean of 162.", "The mean plasma frequency is 0.60 eV for the majority spin and 0.00 eV for the minority spin, which add in squares. In these sums the two spins have 0.32 and 0.00 states per eV and atom. With one relaxation time, the current's spin polarisation is 100%, in favour of the majority spin.", "The remaining notes are on the crystal's structure and ground state.", "The crystal comes out as a metal with its U, which suits insulators: a U favours moments, and an order of charges or orbitals that would open a gap can be missed."]}, "run_times": {"this_property": ["r²SCAN+U+rVV10 single point with band energies, 6 runs (14 atoms, 240 k-points, spin-polarised): from 31 s (bands at 185 k-points) to 73 s (bands at 320 k-points) on 16 vCPUs, summing to 5.8 min.", "BoltzTraP2, band interpolation and Boltzmann transport, 3 runs (14 atoms, 9 bands): from 3 s (72 irreducible k-points) to 4 s (185 irreducible k-points) on 4 vCPUs (Intel Xeon), summing to 10 s.", "Together these used 94 vCPU-minutes."]}}